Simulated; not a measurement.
{"series": "Monolayers of α-In₂Se₃'s type, with Te–Ga–X–In–Te from the bottom", "what_changes": "the element X", "about": "These values are gathered from the members' own records, and the series may have further members that aren't given here. A pair of members is compared in the methods that have both. The methods disagree on it if two put it in opposite orders, each by more than any stated margin, and it's otherwise too close to tell if one is within that margin. Signs are counted likewise. A percentage is null where the mean size is within the margin. Agreement between methods doesn't show that they're right.", "quantities": [{"quantity": "the size of the polarisation, in pC/m", "methods_and_checks": ["Plane-wave PAW DFT in VASP, for free-standing layers with static nuclei, each in its method's own structure. Any values in HSE06 or the RPA are instead single points on the r²SCAN+rVV10 structures. Each layer's type of structure is assumed, and it may never have been made in that form. The cell is hexagonal, with 5 atoms. In the polar form the planes are stacked as AbBcA from the bottom, so that the lower metal is fourfold and the upper one sixfold, and reversal swaps those. The polar shift is the middle anion's height over the metals' mean. A metal counts as sixfold if its second distance to that anion is under 1.38 times its first, unless both metals' are over 1.3 times and they have slid over 0.3 of the lattice constant from the stacking AbCaB. The barrier is the top of the path over the polar form, with that form's lattice held. Polarisations, energies and gaps weren't checked against measurements. r²SCAN+rVV10's polar displacements are 21% off those measured in bulk crystals."], "members": [{"member": "GaInSeTe₂ (Te–Ga–Se–In–Te from the bottom)", "note": "In PBEsol and LDA its energies are single points with 18×18 k-points, which is finer than in most cases. Its own record lists a doubt.", "r²SCAN+rVV10": 10.12, "r²SCAN": 9.8, "PBEsol": 9.13, "LDA": 9.43, "HSE06": 10.29}, {"member": "GaInTe₃ (Te–Ga–Te–In–Te from the bottom)", "note": "In r²SCAN+rVV10, r²SCAN, PBEsol and LDA its energies are single points with 18×18 k-points, which is finer than in most cases. In PBEsol with spin–orbit coupling a gap is under 0.15 eV, or closed. So small a gap is rough, since the k-mesh and the smearing can move it by a few hundredths of an eV or more. Its own record lists a doubt.", "r²SCAN+rVV10": 8.94, "r²SCAN": 8.72, "PBEsol": 7.96, "LDA": 8.16, "HSE06": 9.15}], "agreement": {"margin": 0.1, "all methods": {"on_each_member's_sign": {"agree": 2, "disagree": 0}, "on_each_pair's_order": {"agree": 1, "disagree": 0}}, "r²SCAN against r²SCAN+rVV10": {"on_each_member's_sign": {"agree": 2, "disagree": 0}, "on_each_pair's_order": {"agree": 1, "disagree": 0}, "mean_difference": -0.27, "mean_absolute_difference_as_percent_of_the_mean_size": 2.8, "mean_absolute_difference_in_changes_between_members_as_percent_of_their_mean_size": 8.5}, "PBEsol against r²SCAN+rVV10": {"on_each_member's_sign": {"agree": 2, "disagree": 0}, "on_each_pair's_order": {"agree": 1, "disagree": 0}, "mean_difference": -0.985, "mean_absolute_difference_as_percent_of_the_mean_size": 10.3, "mean_absolute_difference_in_changes_between_members_as_percent_of_their_mean_size": 0.8}, "LDA against r²SCAN+rVV10": {"on_each_member's_sign": {"agree": 2, "disagree": 0}, "on_each_pair's_order": {"agree": 1, "disagree": 0}, "mean_difference": -0.735, "mean_absolute_difference_as_percent_of_the_mean_size": 7.7, "mean_absolute_difference_in_changes_between_members_as_percent_of_their_mean_size": 7.6}, "HSE06 against r²SCAN+rVV10": {"on_each_member's_sign": {"agree": 2, "disagree": 0}, "on_each_pair's_order": {"agree": 1, "disagree": 0}, "mean_difference": 0.19, "mean_absolute_difference_as_percent_of_the_mean_size": 2.0, "mean_absolute_difference_in_changes_between_members_as_percent_of_their_mean_size": 3.4}}}, {"quantity": "the barrier to uniform reversal with the lattice held, in meV per cell", "methods_and_checks": ["Plane-wave PAW DFT in VASP, for free-standing layers with static nuclei, each in its method's own structure. Any values in HSE06 or the RPA are instead single points on the r²SCAN+rVV10 structures. Each layer's type of structure is assumed, and it may never have been made in that form. The cell is hexagonal, with 5 atoms. In the polar form the planes are stacked as AbBcA from the bottom, so that the lower metal is fourfold and the upper one sixfold, and reversal swaps those. The polar shift is the middle anion's height over the metals' mean. A metal counts as sixfold if its second distance to that anion is under 1.38 times its first, unless both metals' are over 1.3 times and they have slid over 0.3 of the lattice constant from the stacking AbCaB. The barrier is the top of the path over the polar form, with that form's lattice held. Polarisations, energies and gaps weren't checked against measurements. r²SCAN+rVV10's polar displacements are 21% off those measured in bulk crystals."], "members": [{"member": "GaInSeTe₂ (Te–Ga–Se–In–Te from the bottom)", "note": "In PBEsol and LDA its energies are single points with 18×18 k-points, which is finer than in most cases. Its own record lists a doubt.", "PBEsol": 439.77, "LDA": 450.97}, {"member": "GaInTe₃ (Te–Ga–Te–In–Te from the bottom)", "note": "In r²SCAN+rVV10, r²SCAN, PBEsol and LDA its energies are single points with 18×18 k-points, which is finer than in most cases. In PBEsol with spin–orbit coupling a gap is under 0.15 eV, or closed. So small a gap is rough, since the k-mesh and the smearing can move it by a few hundredths of an eV or more. Its own record lists a doubt.", "PBEsol": 290.69}]}, {"quantity": "the energy with sixfold metals and the middle anion centred (AbCaB) over the polar form's, on that form's lattice, in meV per cell", "methods_and_checks": ["Plane-wave PAW DFT in VASP, for free-standing layers with static nuclei, each in its method's own structure. Any values in HSE06 or the RPA are instead single points on the r²SCAN+rVV10 structures. Each layer's type of structure is assumed, and it may never have been made in that form. The cell is hexagonal, with 5 atoms. In the polar form the planes are stacked as AbBcA from the bottom, so that the lower metal is fourfold and the upper one sixfold, and reversal swaps those. The polar shift is the middle anion's height over the metals' mean. A metal counts as sixfold if its second distance to that anion is under 1.38 times its first, unless both metals' are over 1.3 times and they have slid over 0.3 of the lattice constant from the stacking AbCaB. The barrier is the top of the path over the polar form, with that form's lattice held. Polarisations, energies and gaps weren't checked against measurements. r²SCAN+rVV10's polar displacements are 21% off those measured in bulk crystals."], "members": [{"member": "GaInSeTe₂ (Te–Ga–Se–In–Te from the bottom)", "note": "In PBEsol and LDA its energies are single points with 18×18 k-points, which is finer than in most cases. Its own record lists a doubt.", "r²SCAN+rVV10": 782.62, "r²SCAN": 865.38, "PBEsol": 629.98, "LDA": 592.06, "HSE06": 882.1}, {"member": "GaInTe₃ (Te–Ga–Te–In–Te from the bottom)", "note": "In r²SCAN+rVV10, r²SCAN, PBEsol and LDA its energies are single points with 18×18 k-points, which is finer than in most cases. In PBEsol with spin–orbit coupling a gap is under 0.15 eV, or closed. So small a gap is rough, since the k-mesh and the smearing can move it by a few hundredths of an eV or more. Its own record lists a doubt.", "r²SCAN+rVV10": 523.51, "r²SCAN": 598.96, "PBEsol": 360.22, "LDA": 332.31, "HSE06": 614.74}], "agreement": {"margin": 0.5, "all methods": {"on_each_member's_sign": {"agree": 2, "disagree": 0}, "on_each_pair's_order": {"agree": 1, "disagree": 0}}, "r²SCAN against r²SCAN+rVV10": {"on_each_member's_sign": {"agree": 2, "disagree": 0}, "on_each_pair's_order": {"agree": 1, "disagree": 0}, "mean_difference": 79.1, "mean_absolute_difference_as_percent_of_the_mean_size": 12.1, "mean_absolute_difference_in_changes_between_members_as_percent_of_their_mean_size": 2.8}, "PBEsol against r²SCAN+rVV10": {"on_each_member's_sign": {"agree": 2, "disagree": 0}, "on_each_pair's_order": {"agree": 1, "disagree": 0}, "mean_difference": -158.0, "mean_absolute_difference_as_percent_of_the_mean_size": 24.2, "mean_absolute_difference_in_changes_between_members_as_percent_of_their_mean_size": 4.1}, "LDA against r²SCAN+rVV10": {"on_each_member's_sign": {"agree": 2, "disagree": 0}, "on_each_pair's_order": {"agree": 1, "disagree": 0}, "mean_difference": -191.0, "mean_absolute_difference_as_percent_of_the_mean_size": 29.2, "mean_absolute_difference_in_changes_between_members_as_percent_of_their_mean_size": 0.2}, "HSE06 against r²SCAN+rVV10": {"on_each_member's_sign": {"agree": 2, "disagree": 0}, "on_each_pair's_order": {"agree": 1, "disagree": 0}, "mean_difference": 95.4, "mean_absolute_difference_as_percent_of_the_mean_size": 14.6, "mean_absolute_difference_in_changes_between_members_as_percent_of_their_mean_size": 3.2}}}, {"quantity": "the polar shift, in Å", "methods_and_checks": ["Plane-wave PAW DFT in VASP, for free-standing layers with static nuclei, each in its method's own structure. Any values in HSE06 or the RPA are instead single points on the r²SCAN+rVV10 structures. Each layer's type of structure is assumed, and it may never have been made in that form. The cell is hexagonal, with 5 atoms. In the polar form the planes are stacked as AbBcA from the bottom, so that the lower metal is fourfold and the upper one sixfold, and reversal swaps those. The polar shift is the middle anion's height over the metals' mean. A metal counts as sixfold if its second distance to that anion is under 1.38 times its first, unless both metals' are over 1.3 times and they have slid over 0.3 of the lattice constant from the stacking AbCaB. The barrier is the top of the path over the polar form, with that form's lattice held. Polarisations, energies and gaps weren't checked against measurements. r²SCAN+rVV10's polar displacements are 21% off those measured in bulk crystals."], "members": [{"member": "GaInSeTe₂ (Te–Ga–Se–In–Te from the bottom)", "note": "In PBEsol and LDA its energies are single points with 18×18 k-points, which is finer than in most cases. Its own record lists a doubt.", "r²SCAN+rVV10": 0.344, "r²SCAN": 0.344, "PBEsol": 0.363, "LDA": 0.362}, {"member": "GaInTe₃ (Te–Ga–Te–In–Te from the bottom)", "note": "In r²SCAN+rVV10, r²SCAN, PBEsol and LDA its energies are single points with 18×18 k-points, which is finer than in most cases. In PBEsol with spin–orbit coupling a gap is under 0.15 eV, or closed. So small a gap is rough, since the k-mesh and the smearing can move it by a few hundredths of an eV or more. Its own record lists a doubt.", "r²SCAN+rVV10": 0.356, "r²SCAN": 0.358, "PBEsol": 0.374, "LDA": 0.37}], "agreement": {"margin": 0.01, "all methods": {"on_each_member's_sign": {"agree": 2, "disagree": 0}, "on_each_pair's_order": {"agree": 0, "disagree": 0, "too_close_to_tell": 1}}, "r²SCAN against r²SCAN+rVV10": {"on_each_member's_sign": {"agree": 2, "disagree": 0}, "on_each_pair's_order": {"agree": 1, "disagree": 0}, "mean_difference": 0.001, "mean_absolute_difference_as_percent_of_the_mean_size": 0.3, "mean_absolute_difference_in_changes_between_members_as_percent_of_their_mean_size": 16.7}, "PBEsol against r²SCAN+rVV10": {"on_each_member's_sign": {"agree": 2, "disagree": 0}, "on_each_pair's_order": {"agree": 1, "disagree": 0}, "mean_difference": 0.0185, "mean_absolute_difference_as_percent_of_the_mean_size": 5.3, "mean_absolute_difference_in_changes_between_members_as_percent_of_their_mean_size": 8.3}, "LDA against r²SCAN+rVV10": {"on_each_member's_sign": {"agree": 2, "disagree": 0}, "on_each_pair's_order": {"agree": 0, "disagree": 0, "too_close_to_tell": 1}, "mean_difference": 0.016, "mean_absolute_difference_as_percent_of_the_mean_size": 4.6, "mean_absolute_difference_in_changes_between_members_as_percent_of_their_mean_size": 33.3}}}, {"quantity": "the gap, in eV", "methods_and_checks": ["Plane-wave PAW DFT in VASP, for free-standing layers with static nuclei, each in its method's own structure. Any values in HSE06 or the RPA are instead single points on the r²SCAN+rVV10 structures. Each layer's type of structure is assumed, and it may never have been made in that form. The cell is hexagonal, with 5 atoms. In the polar form the planes are stacked as AbBcA from the bottom, so that the lower metal is fourfold and the upper one sixfold, and reversal swaps those. The polar shift is the middle anion's height over the metals' mean. A metal counts as sixfold if its second distance to that anion is under 1.38 times its first, unless both metals' are over 1.3 times and they have slid over 0.3 of the lattice constant from the stacking AbCaB. The barrier is the top of the path over the polar form, with that form's lattice held. Polarisations, energies and gaps weren't checked against measurements. r²SCAN+rVV10's polar displacements are 21% off those measured in bulk crystals."], "members": [{"member": "GaInSeTe₂ (Te–Ga–Se–In–Te from the bottom)", "note": "In PBEsol and LDA its energies are single points with 18×18 k-points, which is finer than in most cases. Its own record lists a doubt.", "r²SCAN+rVV10": 0.718, "r²SCAN": 0.721, "PBEsol": 0.4, "PBEsol with spin–orbit coupling": 0.154, "LDA": 0.371, "HSE06": 1.035}, {"member": "GaInTe₃ (Te–Ga–Te–In–Te from the bottom)", "note": "In r²SCAN+rVV10, r²SCAN, PBEsol and LDA its energies are single points with 18×18 k-points, which is finer than in most cases. In PBEsol with spin–orbit coupling a gap is under 0.15 eV, or closed. So small a gap is rough, since the k-mesh and the smearing can move it by a few hundredths of an eV or more. Its own record lists a doubt.", "r²SCAN+rVV10": 0.487, "r²SCAN": 0.464, "PBEsol": 0.186, "PBEsol with spin–orbit coupling": 0.055, "LDA": 0.16, "HSE06": 0.789}], "agreement": {"margin": 0.02, "all methods": {"on_each_member's_sign": {"agree": 2, "disagree": 0}, "on_each_pair's_order": {"agree": 1, "disagree": 0}}, "r²SCAN against r²SCAN+rVV10": {"on_each_member's_sign": {"agree": 2, "disagree": 0}, "on_each_pair's_order": {"agree": 1, "disagree": 0}, "mean_difference": -0.01, "mean_absolute_difference_as_percent_of_the_mean_size": 2.2, "mean_absolute_difference_in_changes_between_members_as_percent_of_their_mean_size": 11.3}, "PBEsol against r²SCAN+rVV10": {"on_each_member's_sign": {"agree": 2, "disagree": 0}, "on_each_pair's_order": {"agree": 1, "disagree": 0}, "mean_difference": -0.309, "mean_absolute_difference_as_percent_of_the_mean_size": 51.4, "mean_absolute_difference_in_changes_between_members_as_percent_of_their_mean_size": 7.4}, "PBEsol with spin–orbit coupling against r²SCAN+rVV10": {"on_each_member's_sign": {"agree": 2, "disagree": 0}, "on_each_pair's_order": {"agree": 1, "disagree": 0}, "mean_difference": -0.498, "mean_absolute_difference_as_percent_of_the_mean_size": 82.7, "mean_absolute_difference_in_changes_between_members_as_percent_of_their_mean_size": 57.1}, "LDA against r²SCAN+rVV10": {"on_each_member's_sign": {"agree": 2, "disagree": 0}, "on_each_pair's_order": {"agree": 1, "disagree": 0}, "mean_difference": -0.337, "mean_absolute_difference_as_percent_of_the_mean_size": 55.9, "mean_absolute_difference_in_changes_between_members_as_percent_of_their_mean_size": 8.7}, "HSE06 against r²SCAN+rVV10": {"on_each_member's_sign": {"agree": 2, "disagree": 0}, "on_each_pair's_order": {"agree": 1, "disagree": 0}, "mean_difference": 0.309, "mean_absolute_difference_as_percent_of_the_mean_size": 51.4, "mean_absolute_difference_in_changes_between_members_as_percent_of_their_mean_size": 6.5}}}]}